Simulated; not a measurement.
{"formula": "Cu2GeTe3", "space_group": "Imm2", "property": "Seebeck coefficient against doping and temperature", "of": {"carriers": "electrons"}, "method": {"name": "Boltzmann equation at a constant relaxation time, on r²SCAN's bands with spin–orbit coupling and without rVV10", "program": "The DFT code and BoltzTraP2 26.3.1", "known_error": "In our tests on six undoped semimetals at 300 K, it had the wrong sign in four, and missed the measured coefficients by 9 to 177 μV/K. Our only test on a doped crystal whose bands overlap by over 0.1 eV in r²SCAN was Cu₃SbSe₄, which is really a semiconductor, and there it missed measured coefficients by up to 340 μV/K."}, "notes": ["BoltzTraP2 interpolated the bands from 763 k-points that symmetry leaves distinct, and misses further points near the edges by about 5 meV.", "Each mass is that of one parabolic band with as many electrons and the same conductivity or Seebeck coefficient. Those are of the electrons alone, and count the undoped crystal's own among them.", "The values without an axis are for grains of all orientations side by side.", "While one sign of carrier conducts, the coefficient depends on how the relaxation time changes with energy, and not on its length. The second set of values has scattering in proportion to the density of states, which in doped crystals missed measurements by more, nearly always falling short, and sometimes had the wrong sign. Among undoped semimetals it had the measured sign in CoSi, NbP, NbAs and TaAs, but on r²SCAN's bands not in Fe₂VAl.", "Doping only moves the Fermi level in the static crystal's bands, which is crude at 10²¹ per cm³. Phonon drag and polarons are left out, and whether the crystal can be so doped or so heated isn't calculated.", "The remaining notes are on the crystal's structure and ground state.", "r²SCAN+rVV10 puts Cu's and Ag's filled d levels too high, so such a compound's gap is typically 0.6 to 1.1 eV too narrow, and can close."], "caution": "Some of these results are doubtful; see the notes after them.", "values": {"net_doping_per_cm3": [1e+18, 1e+19, 1e+20, 1e+21], "seebeck_coefficient_microvolt_per_K": {"300 K": [-1, -2, -5, -16], "600 K": [-1, -2, -6, -29], "900 K": [1, 0, -5, -38]}, "seebeck_coefficient_with_scattering_by_density_of_states_microvolt_per_K": {"300 K": [-9, -9, -10, -12], "600 K": [-14, -14, -16, -15], "900 K": [-15, -15, -17, -15]}, "seebeck_coefficient_by_axis_microvolt_per_K": {"a": {"300 K": [-10, -10, -15, -24], "600 K": [-18, -18, -25, -43], "900 K": [-23, -24, -30, -54]}, "b": {"300 K": [-7, -7, -8, 1], "600 K": [-9, -9, -10, -5], "900 K": [-2, -2, -4, -17]}, "c": {"300 K": [18, 18, 17, -1], "600 K": [36, 36, 34, -1], "900 K": [51, 50, 48, 1]}}, "conductivity_over_relaxation_time_1e18_per_ohm_m_s": {"300 K": [39, 39, 40, 55], "600 K": [42, 42, 42, 56], "900 K": [46, 46, 46, 57]}, "conductivity_over_relaxation_time_by_axis_1e18_per_ohm_m_s": {"a": {"300 K": [57, 57, 59, 110], "600 K": [63, 63, 65, 110], "900 K": [72, 72, 74, 110]}, "b": {"300 K": [28, 28, 29, 33], "600 K": [29, 29, 29, 33], "900 K": [30, 30, 30, 33]}, "c": {"300 K": [33, 33, 31, 24], "600 K": [34, 34, 32, 26], "900 K": [36, 36, 34, 28]}}, "undoped_seebeck_coefficient_microvolt_per_K": {"300 K": -1, "600 K": -1, "900 K": 1}, "undoped_seebeck_coefficient_with_scattering_by_density_of_states_microvolt_per_K": {"300 K": -9, "600 K": -14, "900 K": -15}, "undoped_seebeck_coefficient_by_axis_microvolt_per_K": {"a": {"300 K": -10, "600 K": -18, "900 K": -23}, "b": {"300 K": -7, "600 K": -9, "900 K": -2}, "c": {"300 K": 18, "600 K": 36, "900 K": 51}}, "undoped_conductivity_over_relaxation_time_1e18_per_ohm_m_s": {"300 K": 39, "600 K": 42, "900 K": 46}, "undoped_conductivity_over_relaxation_time_by_axis_1e18_per_ohm_m_s": {"a": {"300 K": 57, "600 K": 63, "900 K": 72}, "b": {"300 K": 28, "600 K": 29, "900 K": 30}, "c": {"300 K": 33, "600 K": 34, "900 K": 36}}, "undoped_carriers_of_each_sign_per_cm3": {"300 K": 3.2e+20, "600 K": 3.6e+20, "900 K": 4.3e+20}, "fermi_level_above_the_conduction_band_bottom_eV": {"300 K": [0.27, 0.28, 0.29, 0.48], "600 K": [0.28, 0.28, 0.3, 0.48], "900 K": [0.28, 0.28, 0.3, 0.47]}, "conductivity_mass_in_electron_masses": {"300 K": [0.39, 0.39, 0.4, 0.54], "600 K": [0.41, 0.42, 0.43, 0.56], "900 K": [0.45, 0.46, 0.47, 0.59]}, "seebeck_mass_in_electron_masses": {"300 K": [0.62, 0.62, 0.64, 0.7], "600 K": [0.64, 0.64, 0.66, 0.72], "900 K": [0.67, 0.67, 0.68, 0.74]}, "highest_power_factor_over_relaxation_time_1e10_W_per_m_K2_s": {"300 K": 1.3, "600 K": 4.8, "900 K": 8.3}, "doping_at_that_power_factor_per_cm3": {"300 K": 1e+21, "600 K": 1e+21, "900 K": 1e+21}, "seebeck_coefficient_at_that_power_factor_microvolt_per_K": {"300 K": -16, "600 K": -29, "900 K": -38}, "overlap_of_these_bands_eV": 0.52}, "structure": {"cell": {"a": 4.27, "b": 12.586, "c": 5.89}, "sites": [["Cu", "4d", 0, 0.3325, 0], ["Ge", "2a", 0, 0, 0.0246], ["Te", "2b", 0, 0.5, 0.2435], ["Te", "4d", 0, 0.173, 0.2672]], "relaxed_in": "r²SCAN+rVV10", "starting_structure": "a calculated one from the Materials Project"}, "ground_state": {"method": "r²SCAN+rVV10", "program": "dft", "energy_above_hull_meV_per_atom": 15, "magnetic_order": "none"}, "notes_on_the_results": {"notes": ["The undoped crystal's own electrons and holes change the coefficient by 10 μV/K or more up to 10²⁰ per cm³ at 300 K, up to 10²¹ at 600 K and up to 10²¹ at 900 K, and the second set's often at heavier doping and lower temperature too. Those values, of which some even have their sign reversed, hang on the overlap, and on giving electrons and holes the same relaxation time. r²SCAN can close a real gap.", "The bands have an overlap of 0.52 eV, against an overlap of 0.54 eV without spin–orbit coupling. A narrow gap or an overlap can change much with the method, and these results with it.", "Within 0.3 eV of their bottom, the conduction bands have minima at a point near k = (0.04, 0.96, 0.31) (4 valleys, with one spin). Here k is in the reciprocal axes of the conventional cell. Valleys with a barrier of under 15 meV between them count as one. Where the coupling parts the spins, a valley that is named for a point may lie beside it.", "If the real crystal has a gap, even HSE06 may leave it too narrow or closed, since the structure was relaxed without one, which can move the bonds that set it.", "The undoped values hang on the overlap, and the coefficient above all on the assumption that electrons and holes have the same relaxation time. At 900 K the two sets disagree even in its sign, so the bands alone don't settle it.", "The highest power factor is sought among the dopings of 10¹⁷ to 10²¹ per cm³ that give the coefficient the carriers' own sign, and leave the Fermi level within 0.5 eV of the overlap. At 300, 600 and 900 K it is still rising at one of those limits. At 300, 600 and 900 K its coefficient is under 100 μV/K in size, so the carriers' own conduction of heat would leave a poor thermoelectric."]}, "run_times": {"this_property": ["r²SCAN single point, 2 runs (6 atoms): 5 s (64 k-points) and 21 s (560 k-points) on 4 vCPUs (Intel Xeon).", "r²SCAN single point with band energies, 2 runs (6 atoms, 320 k-points): 12 s (bands at 233 k-points) and 36 s (bands at 713 k-points) on 16 vCPUs (Intel Xeon).", "r²SCAN single point with band energies, 2 runs (6 atoms, 320 k-points): 24 s (bands at 22 k-points) and 30 s (bands at 19 k-points) on 4 vCPUs (Intel Xeon).", "r²SCAN+SOC single point with band energies, 4 runs (6 atoms, 320 k-points): from 40 s (bands at 50 k-points) to 2.3 min (bands at 212 k-points) on 16 vCPUs, summing to 6.0 min.", "BoltzTraP2, band interpolation and Boltzmann transport (6 atoms, 12 bands, 763 irreducible k-points): 26 s on 4 vCPUs (Intel Xeon).", "BoltzTraP2, band interpolation and search for valleys (6 atoms, 12 bands, 763 irreducible k-points): 22 s on 4 vCPUs (Intel Xeon).", "Together these used 2.0 vCPU-hours."]}}